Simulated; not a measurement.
{"formula": "Sc4Mg5Ni2", "space_group": "P2/m", "property": "orbital make-up of the electronic states", "method": {"name": "r²SCAN, with Löwdin's projections of the states", "program": "our DFT code", "known_error": "In our tests on 61 crystals, our DFT code and VASP agreed within 0.05 eV on a centre and 1 point on a share nine times in ten, but another choice of orbitals often changes a share by 10 to 60% of itself, and typically moves a centre by 0.1 eV, or by 0.3 for an early metal's d and 0.7 for a metal's p."}, "notes": ["Our DFT code projects the states on free atoms' orbitals, made orthogonal by Löwdin's method, and our own script averages over energy, so counts and shares are approximate.", "A shell's centre is the mean energy of the middle 80% of its filled states, over all its element's atoms, and its marks are the means around their 10% and 90% points. Its count includes its share of the bonds, so a formally empty shell has one too.", "Energies are from the Fermi level, and states are counted down to −12 eV, or −17 for Sc 3d. A shell may have gaps between its marks, so its centre is a mean and needn't be a level. Weight in a distant band can pull a mark far out, and the centre too.", "Densities of states are of both spins, and are converged to about 5%, except beside narrow peaks and in dips. Those at the Fermi level are averaged over about 0.1 eV, so beside a steep edge they take in its tail.", "The d shell of Sc is wide enough to take in part of the neighbours' states, so its weight in the filled states and at the Fermi level can be too high."], "caution": "Some of these results are doubtful; see the notes after them.", "values": {"filled_shells": {"Sc 3d": {"electrons_per_atom": 2.1, "centre_eV": -1.53, "lower_mark_eV": -3.3, "upper_mark_eV": -0.2}, "Ni 3d": {"electrons_per_atom": 8.9, "centre_eV": -2.28, "lower_mark_eV": -3.0, "upper_mark_eV": -1.5}}, "states_at_the_fermi_level_per_eV_per_atom": 0.68, "mean_states_per_eV_per_atom_in_ranges_from_the_fermi_level": {"−1.5 to 0 eV": 0.63, "−0.3 to 0 eV": 0.68, "0 to 0.3 eV": 0.67, "0 to 1.5 eV": 0.78}, "shares_at_the_fermi_level_percent": {"Sc 3d": 55, "Ni 3d": 6, "the rest": 40}, "states_at_the_fermi_level_per_eV_per_atom_of_its_element": {"Sc 3d": 1.03, "Ni 3d": 0.22}}, "structure": {"cell": {"a": 7.7, "b": 3.265, "c": 9.303, "beta": 94.25}, "sites": [["Sc", "2m", 0.3073, 0, 0.5547], ["Sc", "2m", 0.3293, 0, 0.1684], ["Mg", "1b", 0, 0.5, 0], ["Mg", "2n", 0.0427, 0.5, 0.3349], ["Mg", "2n", 0.329, 0.5, 0.8573], ["Ni", "2n", 0.4318, 0.5, 0.3653]], "relaxed_in": "r²SCAN", "starting_structure": "a calculated one from the Alexandria database"}, "ground_state": {"method": "r²SCAN", "program": "our DFT code", "energy_above_hull_meV_per_atom": 17, "magnetic_order": "none"}, "notes_on_the_results": {"notes": ["Within 1.5 eV of the Fermi level the density of states, per eV and atom and averaged over about 0.1 eV, is highest (1.11) at +1.25 eV. It stays above half of that from −0.68 to +1.43 eV. Within 1.5 eV of the Fermi level it is lowest (0.51) at −0.80 eV.", "The rest of the states lies in shells that aren't named, such as most elements' outer s, or in no orbital, as between the atoms. At the Fermi level it is so large that the named shells are a poor description. Most metals' empty p shells aren't projected on, so their neighbours' counts and shares take in part of that weight."]}, "run_times": {"this_property": ["Our DFT code, r²SCAN single point with density of states (11 atoms, 220 k-points, 1,260-point k-mesh for the density of states): 40 s on 16 vCPUs (AMD EPYC)."]}}